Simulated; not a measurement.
{"formula": "Na3Ce3ThS8", "space_group": "R-3m", "property": "effective masses", "method": {"name": "r²SCAN+rVV10 without spin–orbit coupling or phonons, as the bare bands' conductivity masses, averaged over each edge's carriers at 300 K", "program": "The DFT code and BoltzTraP2 26.3.1"}, "notes": ["A carrier's mass is the harmonic mean over directions.", "The distance to the next band is the least at one k-point, among the states within 0.1 eV of the edge.", "The masses are averaged over magnetic domains.", "A density-of-states mass is that of one band with both spins which would hold as many carriers.", "The moments are held in their order, which a real crystal may have lost at 300 K. Another order, even of nearly the same energy, can halve or double a heavy mass.", "Values are capped at 50 mₑ. A heavier mass is only rough, and the interpolation's noise can make it far too light.", "In reality an actinide's 5f bands are much changed by spin–orbit coupling and by correlation, which are left out, so the figures for any edge that is made of them are only a rough guide.", "Coordinates of k are in the reciprocal axes of the conventional cell.", "The remaining notes are on the crystal's structure and ground state.", "r²SCAN leaves the 4f electron of trivalent Ce at the Fermi level, which can make an insulator a metal. A partly filled 4f shell has several states in r²SCAN, and a calculation can end in one that is up to 0.1 eV per atom above the lowest.", "r²SCAN+rVV10 can choose the wrong magnetic order, or give one to a crystal that really has none."], "caution": "Some of these results are doubtful; see the notes after them.", "structure": {"cell": {"a": 8.36, "c": 19.465}, "sites": [["Na", "9d", 0.5, 0, 0.5], ["Ce", "9e", 0.5, 0, 0], ["Th", "3a", 0, 0, 0], ["S", "6c", 0, 0, 0.2546], ["S", "18h", 0.162, 0.838, 0.0769]], "relaxed_in": "r²SCAN+rVV10", "starting_structure": "a calculated one from the Alexandria database"}, "values": {"electron_mass_mₑ": 13, "electron_masses_by_direction_mₑ": {"in the ab plane": 11, "along c": 19}, "electron_density_of_states_mass_mₑ": 11, "effective_density_of_conduction_states_at_300_K_per_cm3": 8.6e+20, "conduction_bottom_at": "Γ", "distance_to_the_next_conduction_band_of_its_spin_eV": 0.0, "distance_to_the_conduction_bottom_of_the_other_spin_eV": 0.04, "hole_mass_mₑ": "over 50", "hole_masses_by_direction_mₑ": {"in the ab plane": "over 50", "along c": "over 50"}, "hole_density_of_states_mass_mₑ": 19, "effective_density_of_valence_states_at_300_K_per_cm3": 2e+21, "valence_top_at": "zone-boundary point k = (0, 0, 1.5)", "distance_to_the_next_valence_band_of_its_spin_eV": 0.0, "distance_to_the_valence_top_of_the_other_spin_eV": 0.03}, "ground_state": {"method": "r²SCAN+rVV10", "program": "dft", "energy_above_hull_meV_per_atom": 43, "magnetic_order": "ferrimagnetic", "kind_of_order_is_decided_in_this_method": false}, "notes_on_the_results": {"notes": ["The valence band comes within 0.02 eV of its top at Γ too.", "Holes, whose edge lies at the zone-boundary point k = (0, 0, 1.5): 55 mₑ in the ab plane and 430 along c, with a harmonic mean of 78. Their band comes within 0.02 eV of that edge at Γ, where the gap counts as direct. Their density-of-states mass, that of one band with both spins which would hold as many carriers as all their valleys do, is 18.6 mₑ. At the edge's own wavevector, the next band of its spin lies 0.08 eV lower. Among the states within 0.1 eV of the edge, that vertical distance falls to zero. The other spin's edge lies about 0.03 eV lower.", "The gap of these bands, 0.91 eV, is well under HSE06's, 3.02, so their edges may be other states than the real ones, or have other shapes.", "The conduction band may be cerium's 4f, which r²SCAN misplaces.", "The remaining notes are on the crystal's structure and ground state.", "The magnetic order is undecided, since the lowest states are too close to rank with confidence.", "The magnetic order is in doubt, since the runs that ranked the orders may have filled the orbitals differently.", "Beside the open 4f shell of trivalent Ce, the gap in r²SCAN+rVV10 usually opens at the 4f levels, and one of this size was typically a third of HSE06's in our tests."], "on_the_method": {"known_error": "We have no test on magnets or on bands as narrow as its electrons' and holes', whose masses depend strongly on the functional, and whose real carriers often hop as small polarons."}}, "run_times": {"this_property": ["r²SCAN+rVV10 single point with band energies, 6 runs (15 atoms, 128 k-points, spin-polarised): from 77 s (bands at 39 k-points) to 5.9 min (bands at 282 k-points) on 16 vCPUs, summing to 21 min.", "BoltzTraP2, band interpolation and Boltzmann transport (15 atoms, 18 bands, 539 irreducible k-points): 10 s on 4 vCPUs (Intel Xeon).", "Together these used 5.7 vCPU-hours."]}}